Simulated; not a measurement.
{"formula": "Ir6Zn5Si", "space_group": "Immm", "property": "relaxed structure and formation energy", "method": {"name": "r²SCAN", "program": "our DFT code", "known_error": "On alloys and other crystals with few anions or none in our tests, it missed measured formation enthalpies by 0.05 eV per atom and volumes by 1.5% on average. Its competing phases and elements may have used any of our builds. Put on one zero, their energies agreed within 0.13 meV per atom in nine of ten, but about one magnetic run in fifty ended in another state."}, "notes": ["A learned potential took the relaxation's first steps, and DFT finished it. No distortion of lower symmetry was looked for, except any that an order of spins or orbitals brings, so the crystal may be unstable against one.", "The values with spin–orbit coupling rest on a further run, with no atom moved. All the others leave it out. In our tests on six compounds, our DFT code and VASP differed by 0.01 eV per atom on average in the coupling's effect on the formation energy.", "The hull is built from a list of measured and predicted phases of these elements, in the same method. Most of those were relaxed by a learned potential and then loosely by DFT, which in a few left the potential's cell as it was.", "In our tests the cohesive energies of 22 transition metals missed by 0.4 eV per atom on average, and a compound carries its elements' errors in proportion.", "The states at the Fermi level are averaged over about 0.1 eV.", "A label such as Ir1 counts that element's sites, in the structure's order.", "The formation energy is relative to fcc Ir, hcp Zn and diamond Si.", "Our list of phases has no other structure of this formula, so none was compared."], "values": {"formation_energy_eV_per_atom": -0.346, "energy_above_hull_meV_per_atom": 4, "cohesive_energy_eV_per_atom": 4.91, "band_gap_eV": 0.0, "states_at_fermi_level_per_eV_per_atom": 0.3, "unenhanced_sommerfeld_coefficient_mJ_per_K2_per_mol_of_atoms": 0.71, "density_g_per_cm3": 15.6, "volume_Å3_per_atom": 13.38, "magnetic_order": "none", "formation_energy_with_spin_orbit_eV_per_atom": -0.32, "band_gap_with_spin_orbit_eV": 0.0, "states_at_fermi_level_with_spin_orbit_per_eV_per_atom": 0.35, "dimensions_of_bonding": 3, "is_polar": false, "nearest_neighbours_Å": {"Ir–Si": 2.5, "Ir–Zn": 2.55}, "neighbours": {"Ir1": "2 Si at 2.54 Å, 6 Zn at 2.64 Å and 5 Ir (1 at 2.83 and 4 at 2.92 Å)", "Ir2": "1 Si at 2.50 Å, 7 Zn at 2.55 to 2.64 Å and 6 Ir (1 at 2.91, 2 at 2.92 and 3 at 3.10 Å)", "Zn1": "8 Ir (4 at 2.55 and 4 at 2.64 Å) and 4 Zn at 2.97 Å", "Zn2": "8 Ir (4 at 2.62 and 4 at 2.64 Å) and 6 Zn (2 at 2.91, 2 at 2.97 and 2 at 3.01 Å)", "Zn3": "8 Ir (4 at 2.57, 2 at 2.59 and 2 at 2.64 Å) and 4 Zn (2 at 2.91 and 2 at 3.01 Å)", "Si": "8 Ir (4 at 2.50 and 4 at 2.54 Å) [cube]"}, "shortest_distances_of_other_pairs_Å": {"Zn–Si": 3.01}, "lowest_mixture_of_other_formulas": [{"formula": "IrZn", "space_group": "C2/m", "share_of_atoms": 0.5, "formation_energy_eV_per_atom": -0.24, "structure_is_from": "OQMD"}, {"formula": "Ir3Zn2Si", "space_group": "Cmmm", "share_of_atoms": 0.5, "formation_energy_eV_per_atom": -0.459, "structure_is_from": "Alexandria"}], "energy_above_that_mixture_meV_per_atom": 4}, "structure": {"cell": {"a": 4.216, "b": 6.017, "c": 12.659}, "sites": [["Ir", "4g", 0, 0.2649, 0], ["Ir", "8l", 0, 0.242, 0.3399], ["Zn", "2b", 0, 0.5, 0.5], ["Zn", "4i", 0, 0, 0.1658], ["Zn", "4j", 0.5, 0, 0.324], ["Si", "2c", 0.5, 0.5, 0]], "relaxed_in": "r²SCAN", "before_relaxation": {"source": "a calculated one from the Alexandria database", "space_group": "Immm", "cell": {"a": 4.254, "b": 6.114, "c": 12.763}, "sites": [["Ir", "4g", 0, 0.2665, 0], ["Ir", "8l", 0, 0.2408, 0.34], ["Zn", "2b", 0, 0.5, 0.5], ["Zn", "4i", 0, 0, 0.165], ["Zn", "4j", 0.5, 0, 0.3236], ["Si", "2c", 0.5, 0.5, 0]]}}, "notes_on_the_results": {"notes": ["The relaxed crystal is itself among the listed phases, one from Alexandria.", "No lower state came from starting with parallel spins."]}, "run_times": {"relaxation_and_ground_state": ["The learned potential PET-MAD, first guess at the structure, which DFT may not use (12 atoms): 14 s on 4 vCPUs (AMD EPYC).", "Our DFT code, r²SCAN single point, 5 runs (12 atoms): from 11 s (192 k-points, light settings) to 31 s (540 k-points) on 4 vCPUs (AMD EPYC), summing to 1.7 min.", "Our DFT code, r²SCAN relaxation (12 atoms, 243 k-points, 5 steps): 9 s on 16 vCPUs (AMD EPYC).", "Our DFT code, r²SCAN single point with band energies (12 atoms, 320 k-points, bands at 235 k-points): 15 s on 16 vCPUs (AMD EPYC).", "Our DFT code, r²SCAN single point with density of states (12 atoms, 135 k-points, 1,080-point k-mesh for the density of states): 13 s on 16 vCPUs (AMD EPYC).", "Our DFT code, r²SCAN+SOC single point with density of states (12 atoms, 135 k-points, 1,080-point k-mesh for the density of states): 35 s on 16 vCPUs (AMD EPYC).", "Together these used 27 vCPU-minutes."]}}